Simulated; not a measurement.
{"formula": "Cu3O2F2", "space_group": "P2_1/c", "property": "electric field gradients and quadrupole couplings", "method": {"name": "r²SCAN+U (U = 3 eV on Cu)", "program": "dft", "known_error": "In our tests on 74 crystals, none a known magnet or with a U, 83 quadrupole couplings lay typically 10% from the measured ones, but small ones can be far off, and in four salts with nearly degenerate d orbitals Fe's Mössbauer splittings were mostly 1.6 to 3 times too large."}, "notes": ["The gradients are for atoms at rest. Vzz is the tensor's principal value of largest size. A coupling is the size of eQVzz/h, for the isotope's tabulated quadrupole moment Q (Stone, IAEA, INDC(NDS)-0833, 2021). A site's number counts its element's sites in the structure's order.", "The gradients are those of the magnetic state, whose order, uneven filling of the orbitals or slight distortion can give a site a gradient or an asymmetry that the structure's symmetry forbids. Where it makes a site's atoms differ, the largest is given. An NQR line leaves out the hyperfine field of that order, which would split it.", "The remaining notes are on the crystal's structure and ground state.", "In our tests on ten oxides and oxychlorides of divalent Cu, the gap in r²SCAN with a U missed measured ones by 0.4 eV on average, and was from 1.0 too narrow to 0.4 too wide.", "r²SCAN+U can choose the wrong magnetic order, or give one to a crystal that really has none."], "caution": "Some of these results are doubtful; see the notes after them.", "structure": {"cell": {"a": 5.599, "b": 6.041, "c": 5.28, "beta": 116.44}, "sites": [["Cu", "2a", 0, 0, 0], ["Cu", "4e", 0.4633, 0.1157, 0.7507], ["O", "4e", 0.3183, 0.1275, 0.0256], ["F", "4e", 0.2304, 0.621, 0.8777]], "relaxed_in": "r²SCAN+U (U = 3 eV on Cu)", "starting_structure": "a calculated one from the Materials Project"}, "values": {"sites": {"Cu1": {"Vzz_1e21_V_per_m2": -11.1, "asymmetry": 0.28, "Vzz_axis": "at 87° to its shortest bond (to O)", "isotope": "63Cu", "quadrupole_coupling_size_MHz": 58.9, "highest_NQR_line_MHz": 29.8}, "Cu2": {"Vzz_1e21_V_per_m2": -13.8, "asymmetry": 0.42, "Vzz_axis": "at 88° to its shortest bond (to O)", "isotope": "63Cu", "quadrupole_coupling_size_MHz": 73.5, "highest_NQR_line_MHz": 37.8}, "O": {"Vzz_1e21_V_per_m2": -2.48, "asymmetry": 0.44, "isotope": "17O", "quadrupole_coupling_size_MHz": 1.53, "highest_NQR_line_MHz": 0.444}, "F": {"Vzz_1e21_V_per_m2": 5.26, "asymmetry": 0.88}}}, "ground_state": {"method": "r²SCAN+U", "program": "dft", "energy_above_hull_meV_per_atom": 33, "magnetic_order": "antiferromagnetic"}, "notes_on_the_results": {"notes": ["By Löwdin's projections, Cu1's d orbitals hold 9.24 electrons, and dxy + dx²−y² − (dxz + dyz)/2 − dz² is −0.65, with z along the axis of Vzz; Cu2's d orbitals hold 9.28 electrons, and dxy + dx²−y² − (dxz + dyz)/2 − dz² is −0.62, with z along the axis of Vzz. These counts move charge from anions to cations, so they compare only between sites with like neighbours, and to about 0.03 electron. A positive imbalance makes Vzz more positive, but uneven p orbitals, which aren't counted, often outweigh it.", "Where the asymmetry is near 1, Vzz's sign and axis say little.", "The remaining notes are on the crystal's structure and ground state.", "The electrons with a U may settle in several states, and this is the lowest that a search found in this cell."]}, "run_times": {"this_property": ["r²SCAN+U single point with electric field gradients (28 atoms, 120 k-points, spin-polarised): 80 s on 16 vCPUs (AMD EPYC).", "r²SCAN+U single point (28 atoms, 120 k-points, spin-polarised): 81 s on 16 vCPUs (AMD EPYC).", "Together these used 43 vCPU-minutes."]}}